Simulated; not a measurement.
{"formula": "CaZn3Ga2", "space_group": "C2/m", "property": "electric field gradients and quadrupole couplings", "method": {"name": "r²SCAN", "program": "dft", "known_error": "In our tests on 74 crystals, 83 quadrupole couplings of various elements lay typically 10% from the measured ones, and within 25% four times in five, though small ones can be far off."}, "notes": ["The gradients are for atoms at rest. Vzz is the tensor's principal value of largest size. A coupling is the size of eQVzz/h, for the isotope's tabulated quadrupole moment Q (Stone, IAEA, INDC(NDS)-0833, 2021). A site's number counts its element's sites in the structure's order."], "caution": "Some of these results are doubtful; see the notes after them.", "values": {"sites": {"Ca": {"Vzz_1e21_V_per_m2": 0.45, "asymmetry": 0.01, "isotope": "43Ca", "quadrupole_coupling_size_MHz": 0.445, "highest_NQR_line_MHz": 0.095}, "Zn1": {"Vzz_1e21_V_per_m2": 3.19, "asymmetry": 0.83, "isotope": "67Zn", "quadrupole_coupling_size_MHz": 9.42, "highest_NQR_line_MHz": 2.56}, "Zn2": {"Vzz_1e21_V_per_m2": 2.12, "asymmetry": 0.25, "isotope": "67Zn", "quadrupole_coupling_size_MHz": 6.25, "highest_NQR_line_MHz": 1.85}, "Zn3": {"Vzz_1e21_V_per_m2": 5.28, "asymmetry": 0.7, "isotope": "67Zn", "quadrupole_coupling_size_MHz": 15.6, "highest_NQR_line_MHz": 4.33}, "Ga1": {"Vzz_1e21_V_per_m2": -2.32, "asymmetry": 0.87, "Vzz_axis": "at 82° to its shortest bond (to Zn)", "isotope": "69Ga", "quadrupole_coupling_size_MHz": 9.58, "highest_NQR_line_MHz": 5.36}, "Ga2": {"Vzz_1e21_V_per_m2": 2.36, "asymmetry": 0.61, "Vzz_axis": "along b", "isotope": "69Ga", "quadrupole_coupling_size_MHz": 9.75, "highest_NQR_line_MHz": 5.18}}}, "structure": {"cell": {"a": 15.46, "b": 4.064, "c": 7.705, "beta": 114.16}, "sites": [["Ca", "4i", 0.1504, 0, 0.0693], ["Zn", "4i", 0.0385, 0, 0.3769], ["Zn", "4i", 0.316, 0, 0.55], ["Zn", "4i", 0.4047, 0, 0.3201], ["Ga", "4i", 0.1958, 0, 0.6977], ["Ga", "4i", 0.4785, 0, 0.8287]], "relaxed_in": "r²SCAN", "starting_structure": "a calculated one from the Alexandria database"}, "ground_state": {"method": "r²SCAN", "program": "dft", "energy_above_hull_meV_per_atom": 68, "magnetic_order": "none"}, "notes_on_the_results": {"notes": ["At Ga1, a coarser mesh of k-points changes the gradient by 12%.", "By Löwdin's projections, Ga1's p orbital along the axis of Vzz holds 1.15 electrons, and the two across it 1.05 each on average; Ga2's p orbital along the axis of Vzz holds 1.02 electrons, and the two across it 1.04 each on average. These counts move charge from anions to cations, so they compare only between sites with like neighbours, and to about 0.03 electron. In our tests an imbalance of under 0.2 electron followed the gradient poorly.", "At Ca, Zn1, Zn2 and Zn3, a coarser mesh of k-points may change the gradient by up to a quarter, or by 0.04 × 10²¹ V/m² where it is small.", "Where the asymmetry is near 1, Vzz's sign and axis say little."]}, "run_times": {"this_property": ["r²SCAN single point with electric field gradients, 2 runs (12 atoms): 16 s (432 k-points) and 30 s (972 k-points) on 16 vCPUs (AMD EPYC).", "r²SCAN single point (12 atoms, 432 k-points): 19 s on 16 vCPUs (AMD EPYC).", "Together these used 17 vCPU-minutes."]}}